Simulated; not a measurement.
{"formula": "KCoTeO6", "space_group": "P312", "property": "electric field gradients and quadrupole couplings", "method": {"name": "r²SCAN+U (U = 2.3 eV on Co)", "program": "dft", "known_error": "In our tests on 74 crystals, none a known magnet or with a U, 83 quadrupole couplings lay typically 10% from the measured ones, but small ones can be far off, and in four salts with nearly degenerate d orbitals Fe's Mössbauer splittings were mostly 1.6 to 3 times too large."}, "notes": ["The gradients are for atoms at rest. Vzz is the tensor's principal value of largest size. A coupling is the size of eQVzz/h, for the isotope's tabulated quadrupole moment Q (Stone, IAEA, INDC(NDS)-0833, 2021).", "Spin–orbit coupling is left out, which can move the gradients at and beside Te. In our tests it moved some heavy elements' by next to nothing, and Bi's in Bi₂Se₃ by over half.", "The gradients are those of the magnetic state, whose order, uneven filling of the orbitals or slight distortion can give a site a gradient or an asymmetry that the structure's symmetry forbids. Where it makes a site's atoms differ, the largest is given. An NQR line leaves out the hyperfine field of that order, which would split it.", "The remaining notes are on the crystal's structure and ground state.", "In our tests on oxides, the gap in r²SCAN with a U missed measured ones by 0.5 eV on average, and was about as often too wide as too narrow.", "r²SCAN+U can choose the wrong magnetic order, or give one to a crystal that really has none."], "caution": "Some of these results are doubtful; see the notes after them.", "values": {"sites": {"K": {"Vzz_1e21_V_per_m2": -2.26, "asymmetry": 0.0, "isotope": "39K", "quadrupole_coupling_size_MHz": 3.29, "highest_NQR_line_MHz": 1.64}, "Co": {"Vzz_1e21_V_per_m2": -15.7, "asymmetry": 0.0, "Vzz_axis": "along c", "isotope": "59Co", "quadrupole_coupling_size_MHz": 160, "highest_NQR_line_MHz": 34.2}, "Te": {"Vzz_1e21_V_per_m2": 3.7, "asymmetry": 0.0}, "O": {"Vzz_1e21_V_per_m2": -10.5, "asymmetry": 0.89, "isotope": "17O", "quadrupole_coupling_size_MHz": 6.51, "highest_NQR_line_MHz": 1.75}}}, "structure": {"cell": {"a": 5.026, "c": 6.01}, "sites": [["K", "1a", 0, 0, 0], ["Co", "1d", "1/3", "2/3", 0.5], ["Te", "1f", "2/3", "1/3", 0.5], ["O", "6l", 0.0113, 0.3931, 0.3213]], "relaxed_in": "r²SCAN+U (U = 2.3 eV on Co)", "starting_structure": "a calculated one from the Alexandria database"}, "ground_state": {"method": "r²SCAN+U", "program": "dft", "energy_above_hull_meV_per_atom": 103, "magnetic_order": "ferromagnetic", "kind_of_order_is_decided_in_this_method": false}, "notes_on_the_results": {"notes": ["By Löwdin's projections, Co's d orbitals hold 6.96 electrons, and dxy + dx²−y² − (dxz + dyz)/2 − dz² is −0.44, with z along the axis of Vzz. These counts move charge from anions to cations, so they compare only between sites with like neighbours, and to about 0.03 electron. A positive imbalance makes Vzz more positive, but uneven p orbitals, which aren't counted, often outweigh it.", "Where the asymmetry is near 1, Vzz's sign and axis say little.", "The remaining notes are on the crystal's structure and ground state.", "The magnetic order is undecided, since the lowest states are too close to rank with confidence.", "The gap depends on the order: in r²SCAN+U and on the same k-points, another state, with opposed spins and no net moment, has a gap that is 0.07 eV wider.", "The electrons with a U may settle in several states, and this is the lowest that a search found in this cell."]}, "run_times": {"this_property": ["r²SCAN+U single point with electric field gradients (9 atoms, 294 k-points, spin-polarised): 45 s on 4 vCPUs (Intel Xeon).", "r²SCAN+U single point (9 atoms, 294 k-points, spin-polarised): 76 s on 4 vCPUs (Intel Xeon).", "Together these used 8.1 vCPU-minutes."]}}